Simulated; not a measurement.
{"formula": "CuCrO2", "space_group": "R-3m", "property": "band gap and magnetic moments under pressure", "method": {"name": "r²SCAN+U (U = 1 eV on Cr), from cells of slightly less and more volume with the shape and atoms relaxed, at 0 K", "program": "dft", "known_error": "In our tests of r²SCAN on nine mostly stiff crystals without moments, the gap's dE/d ln V was on average 1.0 eV from the measured one and its dE/dP 7 meV per GPa, though a soft crystal's error per GPa can be many times that, and those tests say nothing of a magnet's slopes."}, "notes": ["The remaining notes are on the crystal's structure and ground state.", "In our tests on oxides, the gap in r²SCAN with a U missed measured ones by 0.5 eV on average, and was about as often too wide as too narrow.", "r²SCAN+U can choose the wrong magnetic order, or give one to a crystal that really has none."], "caution": "Some of these results are doubtful; see the notes after them.", "structure": {"cell": {"a": 2.972, "c": 17.095}, "sites": [["Cu", "3a", 0, 0, 0], ["Cr", "3b", 0, 0, 0.5], ["O", "6c", 0, 0, 0.1074]], "relaxed_in": "r²SCAN+U (U = 1 eV on Cr)", "starting_structure": "a measured one from the Crystallography Open Database"}, "values": {"gap_slope_with_pressure_meV_per_GPa": 5.0, "gap_slope_with_log_volume_eV": -0.79, "least_direct_gap_slope_with_log_volume_eV": -1.91, "log_moment_slope_with_log_volume": 0.25, "hydrostatic_bulk_modulus_GPa": 160}, "measured": ["The measured bulk modulus is 156.7 GPa, fitted to 23 GPa, beyond the medium's hydrostatic limit, by x-ray diffraction under pressure, on a powder (Garg et al., arXiv:1409.3333, 2014).", "A bulk modulus that is fitted to volumes under pressure depends on how fast the fit lets it rise with pressure, and can be off by several per cent. At room temperature it also tends to lie below its value at 0 K.", "Measured: bulk modulus 156 GPa (delafossite, rhombohedral, powder, high-pressure XRD).", "Measured: bulk modulus 156.7 GPa (powder, high-pressure X-ray diffraction)."], "ground_state": {"method": "r²SCAN+U", "program": "dft", "energy_above_hull_meV_per_atom": 0, "band_gap_eV": 2.03, "magnetic_order": "antiferromagnetic"}, "notes_on_the_results": {"notes": ["With 2% less and more volume (steps of 0.02 in ln V), and the shape and atoms relaxed, in the same magnetic order, the pressure changes by +3.31 and −3.08 GPa, which is a bulk modulus of 160 GPa. Each 1% of volume changes a by 0.46% and c by 0.07%.", "The r²SCAN+U gap changes by +13 meV when squeezed and by −19 meV when stretched, so dE/d ln V is −0.79 eV and dE/dP is 5.0 meV per GPa.", "The least direct gap changes by +37 meV when squeezed and by −40 meV when stretched, so its dE/d ln V is −1.91 eV and its dE/dP is 12.0 meV per GPa.", "The integral of the spin density's size, which is 0.77 μB per atom, changes by −0.51% when squeezed and by +0.51% when stretched, so d ln m/d ln V is 0.25.", "A slope of under 1 eV in the volume is within the method's error, so even its sign is unsure.", "The remaining notes are on the crystal's structure and ground state.", "In its magnetic order, a distortion strains the crystal by up to 0.7%, which is averaged out in the structure that is given."]}, "run_times": {"this_property": ["r²SCAN+U relaxation in a fixed cell, 7 runs (8 atoms, 420 k-points, spin-polarised): from 8 s (2 steps) to 21 s (4 steps) on 16 vCPUs (AMD EPYC), summing to 88 s.", "r²SCAN+U single point with band energies, 3 runs (8 atoms, 420 k-points, spin-polarised): from 6 s to 9 s (both of those: bands at 100 k-points) on 16 vCPUs (AMD EPYC), summing to 22 s.", "Together these used 29 vCPU-minutes."]}}